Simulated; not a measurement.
{"formula": "Na4TeO5", "space_group": "P-1", "property": "orbital make-up of the electronic states", "method": {"name": "r²SCAN, with Löwdin's projections of the states", "program": "our DFT code", "known_error": "In our tests on 61 crystals, our DFT code and VASP agreed within 0.05 eV on a centre and 1 point on a share nine times in ten, but another choice of orbitals often changes a share by 10 to 60% of itself, and typically moves a centre by 0.1 eV, or by 0.3 for an early metal's d and 0.7 for a metal's p."}, "notes": ["Our DFT code projects the states on free atoms' orbitals, made orthogonal by Löwdin's method, and our own script averages over energy, so counts and shares are approximate.", "A shell's centre is the mean energy of the middle 80% of its filled states, over all its element's atoms, and its marks are the means around their 10% and 90% points. Its count includes its share of the bonds, so a formally empty shell has one too.", "What a shell has below the lowest energy that is counted, as in the 2s bands of N, O and F, is left out, so its count can be short.", "Energies are from the valence-band top, and states are counted down to −12 eV, or −17 for Te 5s. A shell may have gaps between its marks, so its centre is a mean and needn't be a level. Weight in a distant band can pull a mark far out, and the centre too.", "The shares of the highest filled and the lowest empty state are means over any states that are degenerate with them. Those within 0.3 eV can differ, since a flatter band nearby can outweigh that state.", "These states are calculated without spin–orbit coupling, which would split Te 5p.", "The remaining notes are on the crystal's structure and ground state.", "The gap in r²SCAN is typically 20 to 30% too narrow, by our tests."], "caution": "Some of these results are doubtful; see the notes after them.", "structure": {"cell": {"a": 5.673, "b": 5.7, "c": 8.502, "alpha": 101.64, "beta": 108.89, "gamma": 102.53}, "sites": [["Na", "1a", 0, 0, 0], ["Na", "1g", 0, 0.5, 0.5], ["Na", "2i", 0.1878, 0.4825, 0.9009], ["Na", "2i", 0.1969, 0.0031, 0.4009], ["Na", "2i", 0.3833, 0.5038, 0.3035], ["Te", "2i", 0.4011, 0.9944, 0.7967], ["O", "2i", 0.0659, 0.7771, 0.7603], ["O", "2i", 0.2428, 0.2099, 0.6861], ["O", "2i", 0.2579, 0.7862, 0.1541], ["O", "2i", 0.4096, 0.7752, 0.5979], ["O", "2i", 0.4239, 0.1933, 0.0378]], "relaxed_in": "r²SCAN", "starting_structure": "a measured one from the Crystallography Open Database"}, "values": {"filled_shells": {"Te 5s": {"electrons_per_atom": 0.7, "centre_eV": -8.76, "lower_mark_eV": -9.3, "upper_mark_eV": -8.1}, "Te 5p": {"electrons_per_atom": 1.3, "centre_eV": -4.63, "lower_mark_eV": -5.4, "upper_mark_eV": -3.6}, "O 2p": {"electrons_per_atom": 5.2, "centre_eV": -1.66, "lower_mark_eV": -4.7, "upper_mark_eV": -0.2}}, "shares_within_0.3_eV_of_the_valence_band_top_percent": {"O 2p": 98, "the rest": 2}, "shares_within_0.3_eV_of_the_conduction_band_bottom_percent": {"O 2p": 32, "Te 5s": 16, "Te 5p": 1, "the rest": 52}, "shares_of_the_highest_filled_state_percent": {"O 2p": 99, "the rest": 1}, "shares_of_the_lowest_empty_state_percent": {"O 2p": 27, "Te 5s": 15, "the rest": 57}}, "ground_state": {"method": "r²SCAN", "program": "our DFT code", "energy_above_hull_meV_per_atom": 0, "magnetic_order": "none"}, "notes_on_the_results": {"notes": ["The rest of the states lies in shells that aren't named, such as most elements' outer s, or in no orbital, as between the atoms. At the conduction-band bottom it is so large that the named shells are a poor description. Most metals' empty p shells aren't projected on, so their neighbours' counts and shares take in part of that weight."]}, "run_times": {"this_property": ["Our DFT code, r²SCAN single point with density of states (20 atoms, 100 k-points, 968-point k-mesh for the density of states): 70 s on 16 vCPUs (AMD EPYC)."]}}